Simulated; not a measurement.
{"formula": "Y2MgPt3Ga4", "space_group": "P-4m2", "property": "Bader charges", "method": {"name": "r²SCAN, with Bader's analysis of the density", "program": "our DFT code", "known_error": "In our tests on over 100 crystals, our DFT code's and VASP's mean charges of an element differed by 0.01 e in the median, and by about 0.3 e at most, in perchlorates, where our DFT code's match a calculation with all the electrons."}, "notes": ["Sites are numbered by element in the order of the structure's list, and are given only where an element's atoms differ by 0.05 e or more.", "A Bader charge is not an oxidation state: in a salt it's usually smaller, and in an alloy it also counts how the atoms share the space.", "Our own script averages the atoms' charges, and gives any maximum of the density on a bond between two like atoms of a non-metal or metalloid to those atoms.", "Electrons between the atoms, as in an electride, count as an atom's unless the density has a maximum there.", "The values leave out spin–orbit coupling."], "structure": {"cell": {"a": 4.128, "c": 11.007}, "sites": [["Y", "2g", 0, 0.5, 0.261], ["Mg", "1a", 0, 0, 0], ["Pt", "1b", 0.5, 0.5, 0], ["Pt", "2g", 0, 0.5, 0.633], ["Ga", "1c", 0.5, 0.5, 0.5], ["Ga", "1d", 0, 0, 0.5], ["Ga", "2g", 0, 0.5, 0.8545]], "relaxed_in": "r²SCAN", "starting_structure": "a calculated one from the Alexandria database"}, "values": {"mean_charges_e": {"Y": 1.8, "Mg": 1.55, "Pt": -1.73, "Ga": 0.01}, "charges_of_unlike_sites_e": {"Pt1": -1.77, "Pt2": -1.71, "Ga1": 0.46, "Ga2": 0.48, "Ga3": -0.45}, "mean_basin_volumes_Å3": {"Y": 16.0, "Mg": 6.0, "Pt": 27.0, "Ga": 17.1}}, "ground_state": {"method": "r²SCAN", "program": "our DFT code", "energy_above_hull_meV_per_atom": 70, "magnetic_order": "none"}, "run_times": {"this_property": ["Our DFT code, r²SCAN single point with Bader charges (10 atoms, 432 k-points): 30 s on 4 vCPUs (AMD EPYC)."]}}